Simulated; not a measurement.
{"formula": "Cu3OF5", "space_group": "P-1", "property": "band gap", "method": {"name": "HSE06, without phonons or spin–orbit coupling", "program": "dft", "known_error": "In our tests on nine magnetic oxides of copper, HSE06's gap was always wider than the measured one, by 1.4 eV on average."}, "notes": ["The least direct gap is taken within one spin.", "HSE06's band edges were sought on its k-mesh, at points where the ground state's bands lie at or near their edges, and where its own levels pointed to a narrower gap. So a place that symmetry doesn't fix is usually taken from those bands, and is only rough.", "HSE06 can hold up moments and open a false gap in a compound of more than divalent copper that is really a metal.", "Coordinates of k are in the reciprocal axes of the conventional cell.", "The remaining notes are on the crystal's structure and ground state.", "Without a U, r²SCAN can turn an insulating oxide or halide with moments into a metal.", "r²SCAN can give a metal moments that are too large, or that the real one lacks, and can choose the wrong order."], "caution": "The crystal's structure or ground state is in some doubt; see the notes after the results.", "structure": {"cell": {"a": 4.723, "b": 5.601, "c": 7.482, "alpha": 87.26, "beta": 91.62, "gamma": 93.14}, "sites": [["Cu", "1a", 0, 0, 0], ["Cu", "1e", 0.5, 0.5, 0], ["Cu", "2i", 0.0147, 0.3643, 0.6781], ["Cu", "2i", 0.4824, 0.8325, 0.6666], ["O", "2i", 0.3339, 0.5436, 0.771], ["F", "2i", 0.1885, 0.646, 0.1026], ["F", "2i", 0.1703, 0.0625, 0.7677], ["F", "2i", 0.1711, 0.3615, 0.4375], ["F", "2i", 0.3138, 0.8603, 0.4267], ["F", "2i", 0.3177, 0.1463, 0.1066]], "relaxed_in": "r²SCAN", "starting_structure": "a calculated one from the Materials Project"}, "values": {"band_gap_eV": 1.47, "gap_type": "indirect", "valence_top_at": "Γ", "conduction_bottom_at": "zone-boundary point k = (0.5, 0, 0)", "least_direct_gap_eV": 1.67, "least_direct_gap_at": "near k = (0.37, 0, −0.25)"}, "ground_state": {"method": "r²SCAN", "program": "dft", "energy_above_hull_meV_per_atom": 79, "band_gap_eV": 0.0, "magnetic_order": "ferrimagnetic", "kind_of_order_is_decided_in_this_method": false}, "notes_on_the_results": {"notes": ["Both edges belong to the minority spin.", "The structure was relaxed as a metal's, since r²SCAN leaves it no gap.", "The remaining notes are on the crystal's structure and ground state.", "Another structure of this formula, one from the Materials Project in space group P-1 too but with its atoms arranged differently, lies 8 meV per atom below the crystal.", "The magnetic order is undecided, since the lowest states are too close to rank with confidence."]}, "run_times": {"this_property": ["HSE06 single point with band energies (18 atoms, 80 k-points, bands at 8 k-points, spin-polarised): 2.5 min on 16 vCPUs (AMD EPYC)."]}}